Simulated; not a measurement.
{"formula": "VMo2Pd8", "space_group": "C2/m", "property": "Bader charges", "method": {"name": "r²SCAN, with Bader's analysis of the density", "program": "our DFT code", "known_error": "In our tests on over 100 crystals, our DFT code's and VASP's mean charges of an element differed by 0.01 e in the median, and by about 0.3 e at most, in perchlorates, where our DFT code's match a calculation with all the electrons."}, "notes": ["Sites are numbered by element in the order of the structure's list, and are given only where an element's atoms differ by 0.05 e or more.", "A Bader charge is not an oxidation state: in a salt it's usually smaller, and in an alloy it also counts how the atoms share the space.", "Our own script averages the atoms' charges, and gives any maximum of the density on a bond between two like atoms of a non-metal or metalloid to those atoms.", "Electrons between the atoms, as in an electride, count as an atom's unless the density has a maximum there.", "The remaining notes are on the crystal's structure and ground state.", "r²SCAN can give a metal moments that are too large, or that the real one lacks, and can choose the wrong order."], "structure": {"cell": {"a": 14.172, "b": 3.863, "c": 6.164, "beta": 104.74}, "sites": [["V", "2a", 0, 0, 0], ["Mo", "4i", 0.2714, 0, 0.376], ["Pd", "4i", 0.0913, 0, 0.4475], ["Pd", "4i", 0.1819, 0, 0.9134], ["Pd", "4i", 0.3639, 0, 0.8171], ["Pd", "4i", 0.4529, 0, 0.2685]], "relaxed_in": "r²SCAN", "starting_structure": "a calculated one from the Alexandria database"}, "values": {"mean_charges_e": {"V": 1.27, "Mo": 0.81, "Pd": -0.36}, "charges_of_unlike_sites_e": {"Pd1": -0.37, "Pd2": -0.33, "Pd3": -0.41, "Pd4": -0.34}, "mean_basin_volumes_Å3": {"V": 10.2, "Mo": 13.7, "Pd": 15.7}}, "ground_state": {"method": "r²SCAN", "program": "our DFT code", "energy_above_hull_meV_per_atom": 34, "magnetic_order": "antiferromagnetic"}, "run_times": {"this_property": ["Our DFT code, r²SCAN single point with Bader charges (22 atoms, 336 k-points, spin-polarised): 2.4 min on 16 vCPUs (AMD EPYC)."]}}